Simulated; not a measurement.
{"formula": "ZrTiSi2", "space_group": "P2_1/m", "property": "electric field gradients and quadrupole couplings", "method": {"name": "r²SCAN", "program": "dft", "known_error": "In our tests on 74 crystals, 83 quadrupole couplings of various elements lay typically 10% from the measured ones, and within 25% four times in five, though small ones can be far off."}, "notes": ["The gradients are for atoms at rest. Vzz is the tensor's principal value of largest size. A coupling is the size of eQVzz/h, for the isotope's tabulated quadrupole moment Q (Stone, IAEA, INDC(NDS)-0833, 2021). A site's number counts its element's sites in the structure's order."], "caution": "Some of these results are doubtful; see the notes after them.", "values": {"sites": {"Zr": {"Vzz_1e21_V_per_m2": -1.65, "asymmetry": 0.14, "isotope": "91Zr", "quadrupole_coupling_size_MHz": 7.0, "highest_NQR_line_MHz": 2.09}, "Ti": {"Vzz_1e21_V_per_m2": -0.35, "asymmetry": 0.95, "Vzz_axis": "towards a neighbouring Si", "isotope": "49Ti", "quadrupole_coupling_size_MHz": 2.06, "highest_NQR_line_MHz": 0.399}, "Si1": {"Vzz_1e21_V_per_m2": -2.36, "asymmetry": 0.22}, "Si2": {"Vzz_1e21_V_per_m2": -1.76, "asymmetry": 0.59}}}, "structure": {"cell": {"a": 5.17, "b": 3.711, "c": 6.795, "beta": 91.18}, "sites": [["Zr", "2e", 0.1289, 0.25, 0.178], ["Ti", "2e", 0.3746, 0.25, 0.6755], ["Si", "2e", 0.6357, 0.25, 0.0498], ["Si", "2e", 0.8514, 0.25, 0.5354]], "relaxed_in": "r²SCAN", "starting_structure": "a calculated one from the Open Quantum Materials Database"}, "ground_state": {"method": "r²SCAN", "program": "dft", "energy_above_hull_meV_per_atom": 38, "magnetic_order": "none"}, "notes_on_the_results": {"notes": ["At Zr, Si1 and Si2, a coarser mesh of k-points may change the gradient by up to a quarter, or by 0.04 × 10²¹ V/m² where it is small.", "Where the asymmetry is near 1, Vzz's sign and axis say little.", "The remaining notes are on the crystal's structure and ground state.", "Another structure of this formula, one from OQMD in space group Pmn2_1, lies 17 meV per atom below the crystal."]}, "run_times": {"this_property": ["r²SCAN single point with electric field gradients, 2 runs (8 atoms): 18 s (1,456 k-points) and 29 s (2,880 k-points) on 16 vCPUs (Intel Xeon)."]}}